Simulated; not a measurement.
{"formula": "Tl3Ce2NdS6", "space_group": "C2/m", "property": "effective masses", "method": {"name": "r²SCAN+rVV10 without spin–orbit coupling or phonons, as the bare bands' conductivity masses, averaged over each edge's carriers at 300 K", "program": "Our DFT code and BoltzTraP2 26.3.1"}, "notes": ["A carrier's mass is the harmonic mean over directions.", "The distance to the next band is the least at one k-point, among the states within 0.1 eV of the edge.", "A density-of-states mass is that of one band with both spins which would hold as many carriers.", "Spin–orbit coupling on its heavy atoms can change the masses markedly.", "Real 4f levels, which are left out, can lie within the gap, and then take the place of a band edge.", "The moments are held in their order, which a real crystal may have lost at 300 K. Another order, even of nearly the same energy, can halve or double a heavy mass.", "Values are capped at 50 mₑ. A heavier mass is only rough, and the interpolation's noise can make it far too light.", "Coordinates of k are in the reciprocal axes of the conventional cell.", "The remaining notes are on the crystal's structure and ground state.", "Nd is calculated as trivalent, with its 4f electrons held in the core, so their moment and levels are left out. Its PAW file is pslibrary's, regenerated with an added f projector that was set by agreement with VASP.", "r²SCAN leaves the 4f electron of trivalent Ce at the Fermi level, which can make an insulator a metal. A partly filled 4f shell has several states in r²SCAN, and a calculation can end in one that is up to 0.1 eV per atom above the lowest.", "The ground state leaves out spin–orbit coupling, which may narrow or close its gap.", "r²SCAN+rVV10 can choose the wrong magnetic order, or give one to a crystal that really has none."], "caution": "Some of these results are doubtful; see the notes after them.", "values": {"electron_mass_mₑ": 7.3, "electron_masses_by_direction_mₑ": {"at 5° from a": 5.9, "at 5° from the normal to the ab plane": 7.7, "along b": 8.9}, "electron_density_of_states_mass_mₑ": 7.5, "effective_density_of_conduction_states_at_300_K_per_cm3": 5.2e+20, "conduction_bottom_at": "near k = (0.32, 0, −0.32)", "distance_to_the_next_conduction_band_of_its_spin_eV": 0.0, "distance_to_the_conduction_bottom_of_the_other_spin_eV": 0.32, "hole_mass_mₑ": "over 50", "hole_masses_by_direction_mₑ": {"along a": 36, "along b": 36, "normal to the ab plane": "over 50"}, "hole_density_of_states_mass_mₑ": 13, "effective_density_of_valence_states_at_300_K_per_cm3": 1.2e+21, "valence_top_at": "zone-boundary point k = (0, 0, 0.5)", "distance_to_the_next_valence_band_of_its_spin_eV": 0.0, "distance_to_the_valence_top_of_the_other_spin_eV": 1.03}, "structure": {"cell": {"a": 7.238, "b": 12.537, "c": 7.78, "beta": 108.07}, "sites": [["Tl", "2a", 0, 0, 0], ["Tl", "4g", 0, 0.3334, 0], ["Ce", "4h", 0, 0.1667, 0.5], ["Nd", "2d", 0, 0.5, 0.5], ["S", "4i", 0.2368, 0, 0.707], ["S", "8j", 0.235, 0.3339, 0.7066]], "relaxed_in": "r²SCAN+rVV10", "starting_structure": "a calculated one from the Alexandria database"}, "ground_state": {"method": "r²SCAN+rVV10", "program": "our DFT code", "energy_above_hull_meV_per_atom": 0, "magnetic_order_without_the_4f_moments_of_Nd": "ferromagnetic", "kind_of_order_is_decided_in_this_method": false}, "notes_on_the_results": {"notes": ["Holes, whose edge lies at the zone-boundary point k = (0, 0, 0.5): 35.5 mₑ along a, 36.0 along b and 560 normal to the ab plane, with a harmonic mean of 52. Their density-of-states mass, that of one band with both spins which would hold as many carriers as all their valleys do, is 13.4 mₑ. At the edge's own wavevector, the next band of its spin lies 0.10 eV lower. Among the states within 0.1 eV of the edge, that vertical distance falls to zero. The other spin's edge lies about 1.03 eV lower.", "HSE06 puts the conduction bottom at zone-boundary point k = (0.5, 0.5, −0.5), so the electrons' masses may differ from these.", "HSE06 puts the valence top in the other spin, so the holes' masses may differ from these.", "The gap of these bands, 0.81 eV, is well under HSE06's, 2.41, so their edges may be other states than the real ones, or have other shapes.", "The conduction band may be cerium's 4f, which r²SCAN misplaces.", "The remaining notes are on the crystal's structure and ground state.", "The magnetic order is undecided, since the lowest states are too close to rank with confidence.", "The gap depends on the order: in r²SCAN+rVV10 and on the same k-points, another state, with opposed spins and no net moment, has a gap that is 0.13 eV wider.", "Beside the open 4f shell of trivalent Ce, the gap in r²SCAN+rVV10 usually opens at the 4f levels, and one of this size was typically a third of HSE06's in our tests."], "on_the_method": {"known_error": "We have no test on magnets or on bands as narrow as its electrons' and holes', whose masses depend strongly on the functional, and whose real carriers often hop as small polarons."}}, "run_times": {"this_property": ["Our DFT code, r²SCAN+rVV10 single point with band energies, 6 runs (12 atoms, 120 k-points, spin-polarised): from 37 s (bands at 55 k-points) to 2.5 min (bands at 320 k-points) on 16 vCPUs, summing to 10 min.", "BoltzTraP2, band interpolation and Boltzmann transport (12 atoms, 13 bands, 587 irreducible k-points): 6 s on 4 vCPUs (AMD EPYC).", "Together these used 2.7 vCPU-hours."]}}